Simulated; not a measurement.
{"formula": "La4MgSn12", "space_group": "Im-3m", "property": "electric field gradients and quadrupole couplings", "method": {"name": "r²SCAN", "program": "dft", "known_error": "In our tests on 74 crystals, 83 quadrupole couplings of various elements lay typically 10% from the measured ones, and within 25% four times in five, though small ones can be far off."}, "notes": ["The gradients are for atoms at rest. Vzz is the tensor's principal value of largest size. A coupling is the size of eQVzz/h, for the isotope's tabulated quadrupole moment Q (Stone, IAEA, INDC(NDS)-0833, 2021). A site's number counts its element's sites in the structure's order.", "Spin–orbit coupling is left out, which can move the gradients at and beside Sn. In our tests it moved some heavy elements' by next to nothing, and Bi's in Bi₂Se₃ by over half.", "The remaining notes are on the crystal's structure and ground state.", "r²SCAN puts grey tin, the reference for Sn, about 0.1 eV per atom too far below white tin, the metal (against the real difference in Mehl et al., arXiv:2010.07168). So a metal's formation energy can be about 0.1 eV too high for each Sn atom, as our fit to measured intermetallics also finds, with a wide scatter. That changes its energy above the hull only where elemental Sn is a competing phase."], "caution": "Some of these results are doubtful; see the notes after them.", "values": {"sites": {"La": {"Vzz_1e21_V_per_m2": 1.89, "asymmetry": 0.0, "Vzz_axis": "along ⟨111⟩", "isotope": "139La", "quadrupole_coupling_size_MHz": 9.4, "highest_NQR_line_MHz": 2.02}, "Mg": {"Vzz_1e21_V_per_m2": 0.0}, "Sn1": {"Vzz_1e21_V_per_m2": 15.1, "asymmetry": 0.0}, "Sn2": {"Vzz_1e21_V_per_m2": 2.21, "asymmetry": 0.0}}}, "structure": {"cell": {"a": 9.782}, "sites": [["La", "8c", 0.25, 0.25, 0.25], ["Mg", "2a", 0, 0, 0], ["Sn", "12d", 0.25, 0, 0.5], ["Sn", "12e", 0.292, 0, 0]], "relaxed_in": "r²SCAN", "starting_structure": "a calculated one from the Alexandria database"}, "ground_state": {"method": "r²SCAN", "program": "dft", "energy_above_hull_meV_per_atom": 52, "magnetic_order": "none"}, "notes_on_the_results": {"notes": ["Among the atoms of La, Vzz lies along 4 different directions.", "At Sn1 and Sn2, a coarser mesh of k-points may change the gradient by up to a quarter, or by 0.04 × 10²¹ V/m² where it is small."]}, "run_times": {"this_property": ["r²SCAN single point with electric field gradients (17 atoms, 8×8×8 k-mesh): 18 s on 16 vCPUs (Intel Xeon).", "r²SCAN single point with electric field gradients (17 atoms, 6×6×6 k-mesh): 40 s on 4 vCPUs (Intel Xeon).", "Together these used 7.5 vCPU-minutes."]}}